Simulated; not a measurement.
{"formula": "PaIBr6", "space_group": "C2/m", "property": "refractive index and optical absorption", "method": {"name": "r²SCAN+rVV10 by independent particles, moved to HSE06's gap, without excitons, local fields, phonons or spin–orbit coupling", "program": "dft", "known_error": "In our tests on 54 crystals with direct gaps over 1.2 eV, it missed the refractive index measured below the gap by 3% on average, while Abbe numbers were about a quarter too high, and absorption near the edge was often only half the measured."}, "notes": ["The onsets share the error of HSE06's gap. In our three tests on gaps that end in an empty f level, HSE06 without spin–orbit coupling lay 0 to 1.1 eV above the measured optical gap.", "Coordinates of k are in the reciprocal axes of the conventional cell.", "The remaining notes are on the crystal's structure and ground state.", "Few compounds of Pa have been made, so a missing competing phase is likelier than usual.", "Where empty 5f levels set the gap, that in r²SCAN+rVV10 can be far narrower than a hybrid functional's, and we haven't tested it against measurement.", "With spin–orbit coupling a gap in r²SCAN+rVV10 is usually too narrow, so it needn't be nearer the real one than the gap without."], "caution": "Some of these results are doubtful; see the notes after them.", "structure": {"cell": {"a": 6.973, "b": 11.358, "c": 8.564, "beta": 110.77}, "sites": [["Pa", "2a", 0, 0, 0], ["I", "2d", 0, 0.5, 0.5], ["Br", "4i", 0.4329, 0, 0.1689], ["Br", "8j", 0.0459, 0.1639, 0.7938]], "relaxed_in": "r²SCAN+rVV10", "starting_structure": "a calculated one from the Alexandria database"}, "values": {"refractive_index_at_long_wavelengths": 2.05, "electronic_permittivity": 4.19, "refractive_index_at_589_nm": 2.2, "refractive_index_at_589_nm_by_polarisation": {"at 10° from a": 1.91, "along b": 1.99, "nearly perpendicular to the ab plane": 2.62}, "birefringence_at_long_wavelengths": 0.538, "birefringence_at_589_nm": 0.703, "abbe_number": null, "onset_of_direct_absorption_at_1_per_μm_eV": 2.74, "onset_above_band_gap_eV": 0.14, "onset_of_direct_absorption_at_10_per_μm_eV": 3.04, "direct_absorption_at_589_nm_per_μm": 0, "efficiency_of_an_ideal_solar_cell_0.5_μm_thick_by_direct_absorption_percent": 8.0}, "ground_state": {"method": "r²SCAN+rVV10", "program": "dft", "energy_above_hull_meV_per_atom": 38, "magnetic_order": "none"}, "notes_on_the_results": {"notes": ["Every transition is moved up by 0.87 eV, which makes the least direct gap 2.60 eV, as in HSE06. That is also its band gap.", "The transition across r²SCAN+rVV10's least direct gap, at a point near k = (0.61, 0, −0.53), is forbidden or nearly so: its Kane energy 2|p|²/m is under 0.01 eV. The first transition at that point whose mean Kane energy is 1 eV or more lies 0.78 eV higher.", "Some polarisation reaches 1 per μm at 2.70 eV, and at 2.89 eV all of them do, a spread of 0.19 eV. The first polarisation lies along c and the last along a, 72° apart.", "Up to 10 eV, the mean ε₂, smoothed by 0.1 eV, has peaks of 5.3 at 4.0 eV, 2.5 at 5.5 eV and 4.3 at 6.5 eV.", "The mean index rises by 0.1688 from 656 to 486 nm, for an Abbe number of 7.1, which doesn't count, since the crystal absorbs at or near those wavelengths.", "Sunlight (AM1.5G) offers 5.1 mA/cm² above the band gap of 2.60 eV, of which a film 500 nm thick on a mirror, with no reflection at its front, absorbs 3.8. With only the radiative loss of a perfect absorber with that gap, a film's efficiency would be 8.0%.", "Local fields would lower the index and the absorption most for light polarised perpendicular to its chains. If p, d or f levels of Pa and I form a band edge, spin–orbit coupling mixes them, which can brighten a weak or forbidden transition, though not one that parity forbids, and can shrink the spread between polarisations. r²SCAN+rVV10 misplaces the f levels of Pa, so the transitions from or to them are unreliable.", "Spin–orbit coupling, which is left out, narrows the least direct gap by 0.16 eV, and may move the onsets by as much."]}, "run_times": {"this_property": ["HSE06 single point with band energies (8 atoms, 36 k-points, bands at 7 k-points): 2.0 min on 16 vCPUs (Intel Xeon).", "r²SCAN+rVV10 single point with independent-particle optics (8 atoms, 63 k-points, 102 bands, k·p interpolation between the k-points): 2.5 min on 4 vCPUs (Intel Xeon).", "r²SCAN+rVV10 single point with independent-particle optics (8 atoms, 63 k-points, 1 k-point for the optics, 30 empty bands): 92 s on 4 vCPUs (Intel Xeon).", "Together these used 48 vCPU-minutes."]}}